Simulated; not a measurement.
{"formula": "Ta5Nb2", "space_group": "I4/mmm", "property": "optical response and colour of a metal", "method": {"name": "r²SCAN", "program": "dft", "known_error": "In our tests on 21 metals, its reflectance near 633 nm missed the measured one by 4 percentage points in the median, but by 19 to 28 in copper, TiN and AuAl₂, and in an earlier test by 38 in VN."}, "notes": ["The spectrum is that of independent particles, without local fields or spin–orbit coupling. The free electrons' damping isn't calculated, but taken as 0.1 eV. The transitions between bands are smeared by 0.1 eV, and their lifetimes, which would smooth peaks and dips, are left out.", "A reflectance is a flat surface's at normal incidence, and the colour is that of its mirror reflection in daylight. They and ε are means over polarisations. The film is free-standing and has that mean ε, and the sunlight is AM1.5G. The sphere is far smaller than the wavelength, and a value for a range is a mean over photon energy. The dip is the lowest clear local minimum from 390 to 750 nm, and its place is only rough.", "The lowest plasmon is taken as the first energy at which ε₁ rises through zero with an ε₂ under 2, or under 5 if that zero is sharp. The strongest peak of energy loss can lie far higher. Over 8 eV ε₁ often grazes zero, so the plasmon can be many eV wide, and another zero could have counted. Its energy hasn't been tested against measurement."], "values": {"unscreened_plasma_energy_of_free_electrons_eV": 7.97, "least_unscreened_plasma_energy_over_polarisations_eV": 7.36, "polarisation_of_plasmon_and_onset": "across c", "lowest_plasmon_eV": 22.39, "interband_onset_eV": null, "reflectance_percent": {"450 nm": 46, "550 nm": 41, "633 nm": 51, "650 nm": 56}, "permittivity_at_633_nm": {"ε1": -3.6, "ε2": 8.6}, "dip_in_reflectance": {"wavelength_nm": 560, "reflectance_percent": 41}, "interband_ε2": {"0.5 eV": 34, "0.75 eV": 11, "1 eV": 8.2, "1.25 eV": 9.0, "1.5 eV": 8.7, "2 eV": 8.1, "3 eV": 17, "5 eV": 17}, "plasmonic_quality_−ε1/ε2_at_633_nm": 0.42, "colour_CIELAB": {"L*": 71, "a*": 7, "b*": -3, "C*": 7}, "sunlight_absorbed_by_an_opaque_piece_percent": 31, "daylight_through_a_10_nm_film_percent": 38, "width_of_hyperbolic_range_eV": 0.0, "absorption_of_a_small_sphere_in_water_um2_per_um3": {"400 to 700 nm": 17, "700 to 1350 nm": 3.8}, "mean_interband_ε2_from_800_to_2500_nm": 11}, "structure": {"cell": {"a": 3.306, "c": 23.092}, "sites": [["Ta", "2a", 0, 0, 0], ["Ta", "4e", 0, 0, 0.1432], ["Ta", "4e", 0, 0, 0.4286], ["Nb", "4e", 0, 0, 0.2853]], "relaxed_in": "r²SCAN", "starting_structure": "a calculated one from the Alexandria database"}, "ground_state": {"method": "r²SCAN", "program": "dft", "energy_above_hull_meV_per_atom": 6, "magnetic_order": "none"}, "notes_on_the_results": {"notes": ["The free electrons' plasma energy is 7.97 eV (8.3 across c and 7.4 along c). The plasmon is given for light polarised across c, where the crystal conducts best. That polarisation's ε₁ first rises through zero at 2.10 eV, but with an ε₂ of 9.7 that is too damped to count as a plasmon. The lowest zero that is sharp, or has little loss, is the plasmon at 22.39 eV.", "Up to 8 eV, the mean ε₂ of the transitions between bands has local peaks of 17 at 3.2 eV and 21 at 5.5 eV. For light polarised across c, the ε₂ of the transitions between bands is already over 1 at 0.3 eV, the lowest energy that is looked at, so no onset is given. A clear window, in which it stays under 1 just above the plasmon, is looked for only where the plasmon lies under 5 eV.", "At 633 nm, depending on the polarisation, it reflects 50% across c and 53% along c, a contrast of 3 points.", "Between 0.5 and 5 eV, a small sphere of it in water absorbs with its most prominent peak at 1.96 eV, where its cross-section for each volume is 24 μm² per μm³ and ε is −3.3 + 8.6i for the polarisation that absorbs most. The sphere's plasmon needs ε₁ near −3.5 and a small ε₂."]}, "run_times": {"this_property": ["r²SCAN single point with independent-particle optics (7 atoms, 484 k-points, 73 empty bands): 16 min on 4 vCPUs (AMD EPYC)."]}}